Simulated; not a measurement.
{"formula": "KH3Se2O6", "space_group": "Pbcn", "property": "the gap in a hybrid whose exact exchange follows the crystal's screening at every distance", "method": {"name": "a range-separated dielectric-dependent hybrid, starting from the crystal as relaxed in r²SCAN+rVV10", "program": "dft", "run_in": "DD-RSH-CAM with spin–orbit coupling", "in_general": "DD-RSH-CAM (Chen et al., 2018, Phys. Rev. Materials 2, 073803) has full exact exchange at short range, and at long range a share 1/ε∞, by r²SCAN. Elements beyond Ni bring spin–orbit coupling, except beside some lanthanides. Zero-point motion is omitted. On 37 semiconductors without O or Cu, at measured cells, its mean error was 0.16 eV, and plain HSE06's 0.22. Many oxides' gaps are 0.5 to 1 eV too wide. The DFT code gives the permittivity, the screening and the levels. Our own scripts fit the range, and find the band edges, taking levels between the k-mesh's points from a like hybrid of shorter range.", "caveats": ["In the real crystal, the H of each of the shortest hydrogen bonds lies in one of two places at random. Here it lies midway between them."]}, "values": {"band_gap_by_DD-RSH-CAM_in_eV": 8.28, "excess_of_the_least_direct_gap_over_the_band_gap_by_DD-RSH-CAM_in_eV": 0, "electronic_permittivity_by_r²SCAN": 2.84, "inverse_range_of_the_screening_in_Å⁻¹": 1.33}, "structure": {"cell": {"a": 15.927, "b": 6.075, "c": 6.246}, "sites": [["K", "4c", 0, 0.1815, 0.25], ["H", "4c", 0, 0.62, 0.25], ["H", "8d", 0.1751, 0.0649, 0.5356], ["Se", "8d", 0.1505, 0.3208, 0.7971], ["O", "8d", 0.0638, 0.3894, 0.6443], ["O", "8d", 0.1124, 0.1091, 0.9359], ["O", "8d", 0.2103, 0.1889, 0.5973]], "relaxed_in": "r²SCAN+rVV10", "starting_structure": "a calculated one from the Materials Project"}, "notes_on_the_results": {"notes": ["The DFT code calculated the crystal as relaxed in r²SCAN+rVV10, with no atom moved, and made its orbitals self-consistent in the dielectric-dependent hybrid DD-RSH-CAM. Here its share of exact exchange falls from 100% at short range to 35.3% at long range, and the rest is PBE's. The share is half way down when two electrons are 0.36 Å apart.", "The share at long range is the inverse of the electronic permittivity, which by perturbation theory in r²SCAN is 2.84, the mean of the principal values 2.69, 2.85 and 2.96.", "The inverse range, μ = 1.33 Å⁻¹, is fitted to the screening, as calculated at 1338 wavevectors in the random-phase approximation on r²SCAN's bands.", "Band gap in DD-RSH-CAM, with spin–orbit coupling: 8.28 eV, direct, at Γ. Without the coupling the band gap is the same. The change that the coupling makes was found on a coarser k-mesh."]}, "run_times": {"this_calculation": ["r²SCAN DFPT permittivity and Born charges with their ground state (48 atoms, 18 k-points, further k-points of its own for the field's response): 28 s on 16 vCPUs (Intel Xeon).", "RPA@r²SCAN dielectric matrix at one q-point with its ground state (48 atoms, 2 k-points, 2,521 empty bands, 100 eV screening cutoff): 4.6 min on 16 vCPUs (AMD EPYC).", "DD-RSH-CAM single point, 2 runs (48 atoms): 1.8 min (8 k-points) and 6.7 min (12 k-points) on 16 vCPUs (AMD EPYC).", "DD-RSH-CAM's screened stand-in single point with band energies, 2 runs (48 atoms): 4.3 min (8 k-points, bands at 4 k-points) and 10 min (12 k-points, bands at 6 k-points) on 16 vCPUs.", "r²SCAN+SOC single point with band energies (48 atoms, 12 k-points, with a search for the band edges over many further k-points): 45 s on 16 vCPUs (AMD EPYC).", "DD-RSH-CAM+SOC single point (48 atoms, 8 k-points): 13 min on 32 vCPUs (AMD EPYC).", "Together these used 15 vCPU-hours."]}}